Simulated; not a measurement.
{"formula": "Ca2Ga7Al", "space_group": "P-4m2", "property": "plasma frequency and Fermi velocity", "method": {"name": "r²SCAN", "program": "The DFT code and BoltzTraP2 26.3.1", "known_error": "In our tests on 28 metals, its plasma frequencies missed the measured ones by 13% in the median and were mostly too high, most of all in the magnets Fe and FeSn, at 1.7 and 2.6 times the measured."}, "notes": ["BoltzTraP2 interpolated the bands from 12028 irreducible k-points. The sums over the Fermi surface are at 300 K, without spin–orbit coupling. The plasma frequency is Drude's, unscreened. All electrons are taken to have one mean free path λ, which isn't calculated. Correlations that make electrons heavier are left out."], "structure": {"cell": {"a": 4.306, "c": 10.691}, "sites": [["Ca", "2g", 0, 0.5, 0.2458], ["Ga", "1a", 0, 0, 0], ["Ga", "1b", 0.5, 0.5, 0], ["Ga", "1c", 0.5, 0.5, 0.5], ["Ga", "2g", 0, 0.5, 0.637], ["Ga", "2g", 0, 0.5, 0.8658], ["Al", "1d", 0, 0, 0.5]], "relaxed_in": "r²SCAN", "starting_structure": "a calculated one from the Alexandria database"}, "values": {"plasma_frequency_eV": 4.73, "rms_fermi_velocity_1e5_m_per_s": 9.04, "resistivity_times_mean_free_path_1e-16_ohm_m2": 21.7, "lowest_plasma_frequency_eV": 2.6, "highest_plasma_frequency_eV": 5.49, "resistivity_times_mean_free_path_along_best_axis_1e-16_ohm_m2": 16.7, "resistivity_times_mean_free_path_along_worst_axis_1e-16_ohm_m2": 54.8}, "ground_state": {"method": "r²SCAN", "program": "dft", "energy_above_hull_meV_per_atom": 6, "magnetic_order": "none"}, "notes_on_the_results": {"notes": ["The plasma frequency is 5.49 eV in the ab plane and 2.60 along c, with a root mean square of 4.73. On their own k-mesh, these sums have 0.21 states per eV and atom at the Fermi level.", "The resistivity times λ is 16.7 × 10⁻¹⁶ Ω m² in the ab plane and 54.8 along c, with a harmonic mean of 21.7."]}, "run_times": {"this_property": ["r²SCAN single point with band energies (10 atoms, 256 k-points, bands at 50 k-points): 19 s on 4 vCPUs (AMD EPYC).", "r²SCAN single point with band energies, 17 runs (10 atoms, 256 k-points): from 10 s (bands at 112 k-points) to 73 s (bands at 2,405 k-points) on 16 vCPUs (AMD EPYC), summing to 11 min.", "BoltzTraP2, band interpolation and Boltzmann transport, 5 runs (10 atoms, 4 bands): from 5 s (50 irreducible k-points) to 30 s (1,650 irreducible k-points) on 4 vCPUs, summing to 58 s.", "BoltzTraP2, band interpolation and Boltzmann transport, 2 runs (10 atoms, 4 bands): 1.7 min (4,464 irreducible k-points) and 12 min (12,028 irreducible k-points) on 32 vCPUs.", "Together these used 11 vCPU-hours."]}}